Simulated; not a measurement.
{"formula": "Ca2AgRh3O8", "space_group": "R3m", "property": "band gap and magnetic moments under pressure", "method": {"name": "r²SCAN, from cells of slightly less and more volume with the shape and atoms relaxed, at 0 K", "program": "dft", "known_error": "In our tests of r²SCAN on nine mostly stiff crystals without moments, the gap's dE/d ln V was on average 1.0 eV from the measured one and its dE/dP 7 meV per GPa, though a soft crystal's error per GPa can be many times that, and those tests say nothing of a magnet's slopes."}, "notes": ["The remaining notes are on the crystal's structure and ground state.", "r²SCAN can choose the wrong magnetic order, or give one to a crystal that really has none."], "caution": "Some of these results are doubtful; see the notes after them.", "values": {"gap_slope_with_pressure_meV_per_GPa": -7.6, "gap_slope_with_log_volume_eV": 1.07, "least_direct_gap_slope_with_log_volume_eV": 0.67, "log_moment_slope_with_log_volume": 3.12, "hydrostatic_bulk_modulus_GPa": 140}, "structure": {"cell": {"a": 6.262, "c": 15.953}, "sites": [["Ag", "3a", 0, 0, 0], ["Ca", "3a", 0, 0, 0.2499], ["Ca", "3a", 0, 0, 0.6308], ["Rh", "9b", 0.1672, 0.8328, 0.4618], ["O", "3a", 0, 0, 0.3968], ["O", "3a", 0, 0, 0.8591], ["O", "9b", 0.1495, 0.8505, 0.7327], ["O", "9b", 0.1855, 0.8145, 0.1951]], "relaxed_in": "r²SCAN", "starting_structure": "a calculated one from the Alexandria database"}, "ground_state": {"method": "r²SCAN", "program": "dft", "energy_above_hull_meV_per_atom": 69, "band_gap_eV": 0.3, "magnetic_order": "antiferromagnetic"}, "notes_on_the_results": {"notes": ["With 1% less and more volume (steps of 0.01 in ln V), and the shape and atoms relaxed, in the same magnetic order, the pressure changes by +1.44 and −1.37 GPa, which is a bulk modulus of 140 GPa. Each 1% of volume changes a by 0.32% and c by 0.36%.", "The r²SCAN gap changes by −13 meV when squeezed and by +9 meV when stretched, so dE/d ln V is 1.07 eV and dE/dP is −7.6 meV per GPa.", "The least direct gap changes by −7 meV when squeezed and by +6 meV when stretched, so its dE/d ln V is 0.67 eV and its dE/dP is −4.8 meV per GPa.", "The integral of the spin density's size, which is 0.10 μB per atom, changes by −3.22% when squeezed and by +3.02% when stretched, so d ln m/d ln V is 3.12.", "A slope of under 1 eV in the volume is within the method's error, so even its sign is unsure.", "The remaining notes are on the crystal's structure and ground state.", "In its magnetic order, a distortion shifts atoms by up to 0.01 Å, which is averaged out in the structure that is given.", "Without a U, the gap in r²SCAN of a compound with moments on an open d shell can be several times too narrow.", "The ground state leaves out spin–orbit coupling, which is strong on Rh, and can change or remove the moments, and with them the order and any gap."]}, "run_times": {"this_property": ["r²SCAN relaxation in a fixed cell, 7 runs (28 atoms, 108 k-points, spin-polarised): from 45 s (2 steps) to 3.7 min (5 steps) on 16 vCPUs, summing to 13 min.", "r²SCAN single point with band energies, 3 runs (28 atoms, 108 k-points, bands at 143 k-points, spin-polarised): 76 s to 3.2 min each on 16 vCPUs, summing to 5.8 min.", "Together these used 4.9 vCPU-hours."]}}